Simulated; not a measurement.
{"formula": "TiTeSe", "space_group": "C2/m", "property": "plasma frequency and Fermi velocity", "method": {"name": "r²SCAN+rVV10", "program": "The DFT code and BoltzTraP2 26.3.1", "known_error": "In our tests on 28 metals, its plasma frequencies missed the measured ones by 13% in the median and were mostly too high, most of all in the magnets Fe and FeSn, at 1.7 and 2.6 times the measured."}, "notes": ["BoltzTraP2 interpolated the bands from 1074 irreducible k-points. The sums over the Fermi surface are at 300 K, without spin–orbit coupling. The plasma frequency is Drude's, unscreened. All electrons are taken to have one mean free path λ, which isn't calculated. Correlations that make electrons heavier are left out."], "values": {"plasma_frequency_eV": 1.83, "rms_fermi_velocity_1e5_m_per_s": 3.53, "resistivity_times_mean_free_path_1e-16_ohm_m2": 57.3, "lowest_plasma_frequency_eV": 0.75, "highest_plasma_frequency_eV": 2.23, "resistivity_times_mean_free_path_along_best_axis_1e-16_ohm_m2": 40.1, "resistivity_times_mean_free_path_along_worst_axis_1e-16_ohm_m2": 232}, "structure": {"cell": {"a": 14.192, "b": 3.644, "c": 6.364, "beta": 115.11}, "sites": [["Ti", "4i", 0.2501, 0, 0.2351], ["Te", "4i", 0.3849, 0, 0.7065], ["Se", "4i", 0.1342, 0, 0.803]], "relaxed_in": "r²SCAN+rVV10", "starting_structure": "a calculated one from the Alexandria database"}, "ground_state": {"method": "r²SCAN+rVV10", "program": "dft", "energy_above_hull_meV_per_atom": 0, "magnetic_order": "none"}, "notes_on_the_results": {"notes": ["The plasma frequency is 2.23 eV along b, 2.13 along c and 0.75 normal to the bc plane, with a root mean square of 1.83. On their own k-mesh, these sums have 0.26 states per eV and atom at the Fermi level.", "The resistivity times λ is 40.1 × 10⁻¹⁶ Ω m² along c, 43.3 along b and 232 normal to the bc plane, with a harmonic mean of 57.3."]}, "run_times": {"this_property": ["r²SCAN+rVV10 single point with band energies, 5 runs (6 atoms, 288 k-points): from 9 s (bands at 146 k-points) to 19 s (bands at 1,074 k-points) on 16 vCPUs (AMD EPYC), summing to 57 s.", "BoltzTraP2, band interpolation and Boltzmann transport, 3 runs (6 atoms, 5 bands): from 5 s (146 irreducible k-points) to 9 s (1,074 irreducible k-points) on 4 vCPUs (AMD EPYC), summing to 20 s.", "Together these used 17 vCPU-minutes."]}}